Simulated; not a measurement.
{"material": "Sn(100) on B-ended TaB₂(0001) (aluminium diboride structure)", "family": "metal films on borides", "design": {"metal": "Sn(100)", "substrate": "TaB2(0001):B"}, "interface": "Sn(100) on B-ended TaB₂(0001) (aluminium diboride structure)", "metal_structure": "β-tin", "model": "A clean film on a clean face, at 0 K. It is strained to a common cell with at least six of its atoms to a layer, and never to a smaller one or a multiple of that, even where the two lattices match, so it usually meets the face at many different sites. The work of adhesion is the work to part them, or twice the metal's surface energy if that is less. The contact angle follows from it by the Young–Dupré equation.", "method": "r²SCAN+rVV10 with PAW at 450 eV, in the DFT code. The learned potential PET-MAD searched for the face's reconstruction and the film's placing, and DFT relaxed the lowest that it found, with the ceramic's lower half held and the film's outer layers rigid. There is no dipole correction. Each material's crystal and surface energy, and an insulator's band edges, were calculated once beforehand, and aren't among this design's timed runs.", "check_against_measurements": {"summary": "The work of adhesion was compared with published wetting, mostly read at second hand (Samsonov 1973, Passerone 2006 and 2007, and others). Nearly all is of liquid drops, whose works were divided by 0.78, the median ratio of the liquids' measured tensions to the calculated surface energies. On 18 pairs, changes were 1.21 J/m² off, against 1.36 for predicting none. All 18 were calculated to wet fully, though 13 were measured at over 90°, perhaps on oxidised faces. Each value is then twice the metal's surface energy, whatever the substrate. With one disputed pair, Cu on TiB₂, the method is no better than predicting no change. The height is unchecked. Those pairs are all on TiB₂, ZrB₂ and HfB₂, so the other borides are unchecked, as are films of Sb, Bi and compounds.", "properties": {"work of adhesion": {"bar": "missed, with an error in a change of 1.21 J/m² where at most 0.45 was allowed, and 55% of signs right where 80% were needed", "least_change_taken_as_resolved": "1.3 J/m²"}}}, "known_limit": "The work to part is the strained film's, while the metal's surface energy is the unstrained one. The contact angle, the cap on the work of adhesion and any interface energy therefore mix the two, and may be biased where the strain changes the film's area by over 5%, as it does in this cell. The size of that bias wasn't calculated.", "caution": "Some of these results are doubtful; see the notes after them.", "work_of_adhesion_J_per_m2": 1.19, "work_to_part_J_per_m2": 1.49, "work_to_part_before_sides_relax_J_per_m2": 1.71, "work_to_part_by_PET_MAD_J_per_m2": 0.82, "given_back_as_sides_relax_J_per_m2": {"film": 0.21, "ceramic": 0.01}, "contact_angle_degrees": 0, "metal_surface_energy_J_per_m2": 0.59, "ceramic_surface_energy_mean_of_both_faces_J_per_m2": 2.98, "first_layer_above_highest_ceramic_atom_angstrom": 2.42, "first_layer_to_nearest_ceramic_atom": {"Sn–B": {"least_angstrom": 2.45, "mean_angstrom": 2.49, "film_atoms": 10, "film_atoms_near_the_least": 10, "near_means_within_angstrom": 0.35}, "Sn–Ta": {"least_angstrom": 4.29, "mean_angstrom": 4.34, "film_atoms": 10, "film_atoms_near_the_least": 10, "near_means_within_angstrom": 0.35}}, "in_the_top_angstrom_of_a_cell_of_the_bare_face": "2 B", "area_angstrom2": 99.0, "film_principal_strains": [0.052, 0.0166], "angle_as_laid_between_film_shortest_in_plane_bond_and_face_shortest_repeat_degrees": 14.6, "k_mesh": [4, 2, 1], "structure_relaxed_by_PET_MAD": {"cell_angstrom": [[-3.086, 5.346, 0.0], [-13.888, -8.018, 0.0], [0.0, 0.0, 30.283]], "elements": ["B", "B", "B", "B", "B", "B", "B", "B", "B", "B", "B", "B", "B", "B", "B", "B", "B", "B", "B", "B", "B", "B", "B", "B", "Ta", "Ta", "Ta", "Ta", "Ta", "Ta", "Ta", "Ta", "Ta", "Ta", "Ta", "Ta", "B", "B", "B", "B", "B", "B", "B", "B", "B", "B", "B", "B", "B", "B", "B", "B", "B", "B", "B", "B", "B", "B", "B", "B", "Ta", "Ta", "Ta", "Ta", "Ta", "Ta", "Ta", "Ta", "Ta", "Ta", "Ta", "Ta", "B", "B", "B", "B", "B", "B", "B", "B", "B", "B", "B", "B", "B", "B", "B", "B", "B", "B", "B", "B", "B", "B", "B", "B", "Ta", "Ta", "Ta", "Ta", "Ta", "Ta", "Ta", "Ta", "Ta", "Ta", "Ta", "Ta", "Sn", "Sn", "Sn", "Sn", "Sn", "Sn", "Sn", "Sn", "Sn", "Sn", "Sn", "Sn", "Sn", "Sn", "Sn", "Sn", "Sn", "Sn", "Sn", "Sn", "Sn", "Sn", "Sn", "Sn", "Sn", "Sn", "Sn", "Sn", "Sn", "Sn", "Sn", "Sn", "Sn", "Sn", "Sn", "Sn", "Sn", "Sn", "Sn", "Sn"], "positions_angstrom": [[-13.883, -4.456, 13.644], [-12.339, -7.128, 13.638], [-10.799, -4.448, 13.667], [-9.246, -1.778, 13.68], [-12.343, -1.778, 13.662], [-7.706, -4.45, 13.677], [-6.176, -1.79, 13.668], [-4.637, 0.891, 13.681], [-7.72, 0.882, 13.673], [-3.093, -1.787, 13.677], [-1.543, 0.888, 13.666], [-3.086, 3.567, 13.672], [-12.351, -3.57, 13.673], [-10.808, -6.247, 13.677], [-9.261, -3.558, 13.664], [-7.714, -0.897, 13.639], [-10.806, -0.885, 13.67], [-6.171, -3.568, 13.642], [-4.63, -0.887, 13.684], [-3.078, 1.788, 13.674], [-6.168, 1.78, 13.675], [-1.539, -0.885, 13.675], [-13.885, -6.236, 13.678], [-15.43, -3.562, 13.673], [-13.886, -2.667, 11.986], [-12.343, -5.34, 11.989], [-10.801, -2.679, 12.0], [-9.266, -0.002, 11.99], [-9.258, -5.352, 12.0], [-7.724, -2.675, 11.985], [-6.177, -0.003, 11.991], [-4.631, 2.675, 11.996], [-4.63, -2.674, 11.999], [-3.09, 0.001, 11.999], [-1.542, 2.673, 11.997], [0.005, 0.003, 11.991], [-13.889, -4.454, 10.328], [-12.346, -7.127, 10.327], [-10.801, -4.452, 10.332], [-9.26, -1.781, 10.333], [-12.344, -1.78, 10.332], [-7.716, -4.455, 10.333], [-6.172, -1.781, 10.333], [-4.631, 0.892, 10.332], [-7.716, 0.892, 10.334], [-3.088, -1.78, 10.333], [-1.547, 0.891, 10.331], [-3.089, 3.564, 10.331], [-12.345, -3.563, 10.332], [-10.802, -6.236, 10.333], [-9.26, -3.565, 10.33], [-7.715, -0.89, 10.327], [-10.803, -0.892, 10.331], [-6.171, -3.564, 10.328], [-4.628, -0.89, 10.332], [-3.087, 1.782, 10.334], [-6.171, 1.784, 10.331], [-1.544, -0.89, 10.333], [-13.89, -6.237, 10.334], [-15.433, -3.565, 10.334], [-13.888, -2.673, 8.665], [-12.345, -5.346, 8.665], [-10.802, -2.673, 8.665], [-9.259, 0.0, 8.665], [-9.259, -5.346, 8.665], [-7.716, -2.673, 8.665], [-6.172, -0.0, 8.665], [-4.629, 2.673, 8.665], [-4.629, -2.673, 8.665], [-3.086, 0.0, 8.665], [-1.543, 2.673, 8.665], [0.0, 0.0, 8.665], [-13.889, -4.455, 7.003], [-12.346, -7.128, 7.003], [-10.803, -4.455, 7.003], [-9.26, -1.782, 7.003], [-12.346, -1.782, 7.003], [-7.717, -4.455, 7.003], [-6.174, -1.782, 7.003], [-4.63, 0.89, 7.003], [-7.717, 0.89, 7.003], [-3.087, -1.782, 7.003], [-1.544, 0.89, 7.003], [-3.087, 3.563, 7.003], [-12.344, -3.563, 7.002], [-10.801, -6.236, 7.002], [-9.258, -3.563, 7.002], [-7.715, -0.89, 7.002], [-10.801, -0.89, 7.002], [-6.172, -3.563, 7.002], [-4.629, -0.89, 7.002], [-3.086, 1.782, 7.002], [-6.172, 1.782, 7.002], [-1.542, -0.89, 7.002], [-13.887, -6.236, 7.002], [-15.43, -3.563, 7.002], [-13.888, -2.673, 5.5], [-12.345, -5.346, 5.5], [-10.802, -2.673, 5.5], [-9.259, -0.0, 5.5], [-12.345, -0.0, 5.5], [-7.716, -2.673, 5.5], [-6.173, -0.0, 5.5], [-4.63, 2.673, 5.5], [-7.716, 2.673, 5.5], [-3.086, -0.0, 5.5], [-1.543, 2.673, 5.5], [-3.086, 5.345, 5.5], [-6.674, 6.757, 16.02], [-8.879, 3.921, 16.03], [-12.056, 2.891, 16.06], [-14.752, 1.254, 16.05], [-17.187, -0.857, 16.077], [-5.383, 3.94, 16.006], [-7.446, 1.178, 16.046], [-10.558, 0.187, 16.059], [-13.261, -1.443, 16.053], [-15.711, -3.567, 16.064], [-3.495, 4.231, 19.022], [-6.265, 2.624, 19.035], [-9.044, 1.03, 19.03], [-11.819, -0.598, 19.045], [-14.606, -2.179, 19.045], [-5.12, 6.855, 19.037], [-7.892, 5.246, 19.032], [-10.675, 3.653, 19.031], [-13.442, 2.027, 19.049], [-16.234, 0.444, 19.044], [-6.122, 6.269, 21.85], [-8.9, 4.665, 21.85], [-11.677, 3.062, 21.85], [-14.455, 1.458, 21.85], [-17.232, -0.146, 21.85], [-5.273, 3.195, 21.85], [-8.051, 1.592, 21.85], [-10.828, -0.012, 21.85], [-13.606, -1.616, 21.85], [-16.384, -3.22, 21.85], [-3.19, 4.398, 24.783], [-5.968, 2.794, 24.783], [-8.745, 1.191, 24.783], [-11.523, -0.413, 24.783], [-14.3, -2.017, 24.783], [-5.428, 6.67, 24.783], [-8.205, 5.066, 24.783], [-10.983, 3.462, 24.783], [-13.76, 1.859, 24.783], [-16.538, 0.255, 24.783]]}, "structure_relaxed_by_DFT": {"cell_angstrom": [[-3.086, 5.346, 0.0], [-13.888, -8.018, 0.0], [0.0, 0.0, 30.283]], "elements": ["B", "B", "B", "B", "B", "B", "B", "B", "B", "B", "B", "B", "B", "B", "B", "B", "B", "B", "B", "B", "B", "B", "B", "B", "Ta", "Ta", "Ta", "Ta", "Ta", "Ta", "Ta", "Ta", "Ta", "Ta", "Ta", "Ta", "B", "B", "B", "B", "B", "B", "B", "B", "B", "B", "B", "B", "B", "B", "B", "B", "B", "B", "B", "B", "B", "B", "B", "B", "Ta", "Ta", "Ta", "Ta", "Ta", "Ta", "Ta", "Ta", "Ta", "Ta", "Ta", "Ta", "B", "B", "B", "B", "B", "B", "B", "B", "B", "B", "B", "B", "B", "B", "B", "B", "B", "B", "B", "B", "B", "B", "B", "B", "Ta", "Ta", "Ta", "Ta", "Ta", "Ta", "Ta", "Ta", "Ta", "Ta", "Ta", "Ta", "Sn", "Sn", "Sn", "Sn", "Sn", "Sn", "Sn", "Sn", "Sn", "Sn", "Sn", "Sn", "Sn", "Sn", "Sn", "Sn", "Sn", "Sn", "Sn", "Sn", "Sn", "Sn", "Sn", "Sn", "Sn", "Sn", "Sn", "Sn", "Sn", "Sn", "Sn", "Sn", "Sn", "Sn", "Sn", "Sn", "Sn", "Sn", "Sn", "Sn"], "positions_angstrom": [[-13.885, -4.451, 13.6], [-12.342, -7.124, 13.586], [-10.797, -4.45, 13.622], [-9.247, -1.783, 13.629], [-12.344, -1.779, 13.618], [-7.708, -4.454, 13.627], [-6.177, -1.776, 13.623], [-4.636, 0.891, 13.618], [-7.714, 0.893, 13.63], [-3.088, -1.782, 13.614], [-1.543, 0.886, 13.601], [-3.088, 3.573, 13.613], [-12.349, -3.568, 13.622], [-10.806, -6.245, 13.626], [-9.258, -3.563, 13.61], [-7.717, -0.891, 13.586], [-10.805, -0.893, 13.614], [-6.174, -3.563, 13.594], [-4.634, -0.881, 13.624], [-3.084, 1.784, 13.617], [-6.164, 1.779, 13.608], [-1.536, -0.885, 13.631], [-13.889, -6.235, 13.628], [-15.434, -3.555, 13.624], [-13.886, -2.666, 11.954], [-12.342, -5.336, 11.961], [-10.796, -2.68, 11.966], [-9.266, 0.001, 11.962], [-9.256, -5.355, 11.966], [-7.72, -2.674, 11.954], [-6.18, 0.001, 11.954], [-4.623, 2.674, 11.966], [-4.629, -2.672, 11.974], [-3.086, 0.0, 11.966], [-1.54, 2.675, 11.971], [0.007, 0.009, 11.952], [-13.887, -4.455, 10.317], [-12.344, -7.127, 10.315], [-10.8, -4.453, 10.322], [-9.258, -1.782, 10.325], [-12.343, -1.78, 10.321], [-7.714, -4.455, 10.324], [-6.172, -1.782, 10.325], [-4.63, 0.892, 10.321], [-7.716, 0.892, 10.326], [-3.087, -1.782, 10.323], [-1.544, 0.892, 10.317], [-3.086, 3.563, 10.319], [-12.344, -3.564, 10.323], [-10.802, -6.237, 10.324], [-9.26, -3.564, 10.32], [-7.715, -0.891, 10.316], [-10.803, -0.891, 10.32], [-6.172, -3.564, 10.317], [-4.627, -0.89, 10.321], [-3.084, 1.784, 10.324], [-6.171, 1.784, 10.32], [-1.542, -0.89, 10.323], [-13.888, -6.235, 10.325], [-15.431, -3.563, 10.325], [-13.888, -2.673, 8.665], [-12.345, -5.346, 8.665], [-10.802, -2.673, 8.665], [-9.259, 0.0, 8.665], [-9.259, -5.346, 8.665], [-7.716, -2.673, 8.665], [-6.172, 0.0, 8.665], [-4.629, 2.673, 8.665], [-4.629, -2.673, 8.665], [-3.086, 0.0, 8.665], [-1.543, 2.673, 8.665], [0.0, 0.0, 8.665], [-13.889, -4.455, 7.003], [-12.346, -7.128, 7.003], [-10.803, -4.455, 7.003], [-9.26, -1.782, 7.003], [-12.346, -1.782, 7.003], [-7.717, -4.455, 7.003], [-6.174, -1.782, 7.003], [-4.63, 0.89, 7.003], [-7.717, 0.89, 7.003], [-3.087, -1.782, 7.003], [-1.544, 0.89, 7.003], [-3.087, 3.563, 7.003], [-12.344, -3.563, 7.002], [-10.801, -6.236, 7.002], [-9.258, -3.563, 7.002], [-7.715, -0.89, 7.002], [-10.801, -0.89, 7.002], [-6.172, -3.563, 7.002], [-4.629, -0.89, 7.002], [-3.086, 1.782, 7.002], [-6.172, 1.782, 7.002], [-1.542, -0.89, 7.002], [-13.887, -6.236, 7.002], [-15.43, -3.563, 7.002], [-13.888, -2.673, 5.5], [-12.345, -5.346, 5.5], [-10.802, -2.673, 5.5], [-9.259, -0.0, 5.5], [-12.345, -0.0, 5.5], [-7.716, -2.673, 5.5], [-6.173, -0.0, 5.5], [-4.63, 2.673, 5.5], [-7.716, 2.673, 5.5], [-3.086, -0.0, 5.5], [-1.543, 2.673, 5.5], [-3.086, 5.345, 5.5], [-6.471, 6.774, 16.02], [-9.022, 3.956, 16.054], [-12.126, 3.036, 16.078], [-14.753, 1.352, 16.051], [-17.164, -0.71, 16.069], [-5.533, 3.76, 16.012], [-7.598, 1.207, 16.068], [-10.687, 0.29, 16.062], [-13.33, -1.377, 16.061], [-15.761, -3.456, 16.058], [-3.596, 4.142, 18.847], [-6.361, 2.546, 18.909], [-9.11, 0.969, 18.896], [-11.904, -0.67, 18.959], [-14.718, -2.255, 18.955], [-5.029, 6.884, 18.929], [-7.799, 5.27, 18.831], [-10.565, 3.698, 18.932], [-13.337, 2.062, 18.961], [-16.172, 0.468, 18.909], [-6.112, 6.253, 21.687], [-8.889, 4.649, 21.687], [-11.667, 3.045, 21.687], [-14.444, 1.442, 21.687], [-17.222, -0.162, 21.687], [-5.263, 3.179, 21.687], [-8.04, 1.575, 21.687], [-10.818, -0.028, 21.687], [-13.596, -1.632, 21.687], [-16.373, -3.236, 21.687], [-3.18, 4.382, 24.621], [-5.957, 2.778, 24.621], [-8.735, 1.174, 24.621], [-11.512, -0.429, 24.621], [-14.29, -2.033, 24.621], [-5.417, 6.654, 24.621], [-8.195, 5.05, 24.621], [-10.972, 3.446, 24.621], [-13.75, 1.843, 24.621], [-16.528, 0.239, 24.621]]}, "work_of_adhesion_is_capped": "The calculated work to part is larger than the metal's own work of cohesion, so the work of adhesion is the latter. The work to part is the interface's, and a margin of under about 0.1 J/m² doesn't settle which would break first.", "notes_on_the_results": {"warnings": ["The first layer's atoms have moved sideways against one another by 0.5 Å in rms, so that layer has turned or rearranged under the rest of the film, and the results are for that structure. In PET-MAD this placing takes 0.82 J/m² to part, against a median of 0.82 for all 16."]}, "run_times": ["search of a film's placings with PET-MAD (148 atoms): 48 s on 16 vCPUs (AMD EPYC).", "r²SCAN+rVV10 relaxation of a slab, 5 runs (40 to 148 atoms): 72 to 354 s each on 16 vCPUs (AMD EPYC, Intel Xeon)."]}